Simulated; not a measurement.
{"what": "One Ar atom of 50 eV hits a rearranged form of amorphous SiO₂ with F, at 55° from the normal, as an ion from a plasma would", "aimed_at": "point 2 of an evenly scattered sequence, travelling at 36° from the x axis", "series": "Other records change one of the energy, the projectile, the angle, the aim and the surface.", "method": "Born–Oppenheimer dynamics on r²SCAN forces from plane-wave PAW DFT in VASP, at a cutoff of 400 eV, with the PAW files O_GW_new, Si_GW, H_GW, F_GW_new and Ar_GW, the Γ point, Gaussian smearing of 0.08 eV and no dipole correction. Our script moved the atoms by velocity Verlet, with a varying time step. The slab was relaxed in r²SCAN, to forces of 0.12 eV/Å, and starts at rest, with no thermal or zero-point motion. The Ar arrives as a neutral atom with 50 eV far from the surface, and stands for an ion that has been neutralised on its way in. The atoms at the slab's back are on weak springs, with friction and a mass of at least 16 daltons, so that they take up the shock as a deep solid would. Atoms over 6.8 Å to the side of the first contact have a weaker friction, which takes up what would have spread sideways, unless the projectile has touched them or they're off their sites. Spin-polarised states are tried as atoms come loose. They're also tried every 70 steps while a bond is broken. From 152 fs on, up to 32 more trials come every four steps while a recoil of B, C, N, O, S, Se, Mo or W that has been torn from its bonds has no moment, or has come back with a high spin (when a lower one is tried), and up to 20 of them every ten steps while a bond is broken and there's no spin. A torn recoil counts as loose. If a trial's state is lower, and the atom or group that gains the moment is loose, that gets the difference back as motion, having been pulled back by too high a state. Otherwise the difference is lost. Whatever comes clear of the slab is taken out of the cell, and its energy is corrected for the rest of its way by calculating it and the slab apart. The run ends 60 fs after the last atom had 1 eV or was on its way out, or at a limit of time or steps. It goes on for up to 510 fs after the hardest collision while a halogen, or a projectile heavier than He, is driven in and most of the energy is potential, since it may then rebound. If a bond has changed, an atom other than H is over 2 Å from its place, or the slab has gained or lost an atom, it's then relaxed with its back held, which is a sudden quench.", "surface": "The slab was cut from a glass that the learned potential PET-MAD-S 1.6 quenched from the melt, and that r²SCAN+rVV10 relaxed to zero stress. Its lower part is held, and the cut bonds there are capped with H or OH. That potential chose which silanols to condense, and annealed the top, and r²SCAN+rVV10 then chose among several forms. F took the place of every silanol's OH, and one Si bears two. This is one patch of 1.5 nm² of one glass, whose sites differ from each other and from other patches'. It has strained small rings, and hollows about 5 Å deep. Its highest filled level lies at its back. All that, and any count in its name, describes the surface as it was first made. A further search with nothing added, on learned potentials and then in DFT, found a rearranged form, which is the start here. Its energy against the first, in eV a cell, is -1.61 in r²SCAN+rVV10, -1.81 in RPBE and -1.60 in rev-vdW-DF2. Back bonds broken: 3 Si–O. New ones: 3 Si–O. A real surface needn't have this form. For this impact it was repeated sideways, to 2 times the area. The cell is Si₅₈O₁₀₈F₁₂H₁₂, over 290 Å², and 10.7 Å thick. Here only 38 atoms count as its back, and the rest are free.", "known_errors": "This is one trajectory, and no yield or mean. The first collision changes smoothly with the aim and the energy, but what leaves and what damage stays can change wholly with a shift of a few tenths of an Å, as a real surface's vibrations would bring. The surface is undamaged, where one under a plasma is soon disordered. The electrons stay in their ground state, so an ion's neutralisation energy and any heating of the electrons are left out. Along the part of its path that lies no more than 1 Å outside the slab, Lindhard and Scharff's formula puts the projectile's loss to them at 2.9 eV (6% of its energy), which is only a rough guide for so slow an atom, and ignores the slab's gap, which should lessen it. The usual cells' sizes and frictions were tested with the learned potential NEP89 and a ZBL repulsion, on 780 impacts of Ar at 25 to 75 eV on 13 surfaces, against cells of about 800 to 1,500 atoms, which for the amorphous ones were wider but no deeper. The projectile's fate was the same in 97%, and the energy that it kept differed by a mean 0.4% of the impact's. Where either cell lost an atom off its top, both lost as many in about 70%. The counts of broken bonds differed by 28% of their mean. This sort of impact hasn't been checked against measurements.", "doubts": ["Some of these results are doubtful; see the notes after them."], "depths": "Depths count down from the host's top, which is the highest atom of its own elements in the slab at rest, outside any loose molecule, and are negative above that. Bonds are judged by distance.", "first_atoms_near_the_line_of_flight_in_r²SCAN": [{"atom": "F", "depth_Å": 1.39, "off_the_line_by_Å": 1.39, "bonded_to": "1 Si", "its_shortest_bond_Å": 1.57, "Bader_charge_e": -0.83}, {"atom": "O", "depth_Å": 1.27, "off_the_line_by_Å": 1.06, "bonded_to": "2 Si", "its_shortest_bond_Å": 1.61, "Bader_charge_e": -1.61}, {"atom": "Si", "depth_Å": 2.26, "off_the_line_by_Å": 1.15, "bonded_to": "3 O and 1 F", "its_shortest_bond_Å": 1.57, "Bader_charge_e": 3.24}, {"atom": "Si", "depth_Å": 0.76, "off_the_line_by_Å": 1.97, "bonded_to": "3 O and 1 F", "its_shortest_bond_Å": 1.57, "Bader_charge_e": 3.24}], "outcome_in_r²SCAN": "The Ar is reflected, and keeps 1.00 eV (2.0% of its energy). Knocked off the top: O. Once relaxed, atoms of the slab that have moved by over 1 Å: 5 Si, 7 O and 5 F (the deepest began 3.2 Å beneath the host's top), of which 2 took a like atom's place. The furthest move is 4.73 Å. Bonds between its remaining atoms that are broken: 3 Si–O. New ones: 3 Si–O (1.61 to 1.67 Å).", "the_trajectory_in_r²SCAN": {"fs": 556, "steps": 271, "the_projectile's_greatest_depth_Å": 0.73, "its_closest_approaches_Å": {"F": 1.82, "O": 1.58, "Si": 1.84}, "falls_to_a_lower_electronic_state": ["0.36 eV at 67 fs"], "what_came_clear": [{"what": "O", "through": "the top", "clear_after_fs": 190, "from_depths_Å": [0.0], "degrees_from_the_normal": 80, "cost_of_the_rest_of_its_way_when_taken_out_eV": 0.05}, {"what": "Ar", "through": "the top", "clear_after_fs": 226, "kinetic_energy_far_away_eV": 1.0, "degrees_from_the_normal": 26, "turned_by_degrees": 147, "cost_of_the_rest_of_its_way_when_taken_out_eV": 0.03}], "greatest_kinetic_energy_of_one_of_the_slab's_atoms_eV": {"O": {"in_the_trajectory": 14.06, "from_a_head-on_collision_of_two_free_atoms": 40.84}, "Si": {"in_the_trajectory": 3.28, "from_a_head-on_collision_of_two_free_atoms": 48.48}, "F": {"in_the_trajectory": 3.73, "from_a_head-on_collision_of_two_free_atoms": 43.68}}, "where_the_energy_is_at_the_end_eV": {"the_motion_of_all_that_left": 2.14, "the_motion_of_all_that_stayed": 8.19, "potential_energy": 20.8, "taken_up_by_friction": 19.63, "lost_in_changes_of_electronic_state": 0.36, "lost_by_the_total's_error": -1.12}, "some_steps": {"columns": ["fs", "the projectile's depth, Å", "its kinetic energy, eV", "its nearest atom, Å", "the slab's kinetic energy, eV", "the potential energy, eV"], "rows": [[0.8, -3.07, 50.01, "F 3.25", 0.0, -0.01], [5.0, -2.7, 49.96, "F 2.80", 0.0, 0.05], [9.2, -2.33, 49.74, "F 2.44", 0.01, 0.27], [13.4, -1.96, 49.31, "F 2.22", 0.03, 0.69], [17.6, -1.6, 49.18, "F 2.21", 0.09, 0.75], [21.8, -1.25, 49.51, "F 2.41", 0.12, 0.39], [26.0, -0.91, 49.74, "F 2.75", 0.13, 0.15], [30.2, -0.56, 49.57, "F 2.52", 0.14, 0.3], [43.5, 0.38, 32.46, "O 1.63", 4.79, 12.77], [45.6, 0.46, 27.11, "O 1.58", 8.79, 14.13], [56.4, 0.58, 16.29, "O 1.83", 17.54, 16.15], [124.5, 0.45, 0.37, "O 2.83", 13.73, 34.48], [216.3, -1.2, 1.04, "F 3.54", 14.35, 28.19], [257.1, null, null, null, 12.7, 28.18], [547.4, null, null, null, 7.09, 22.24]]}}, "the_hardest_collision": {"about": "The step with the greatest force on the projectile, before anything had left. Its potential energy counts from the slab at rest and the projectile far away, and is a single point in each method on r²SCAN's structures.", "fs": 45.6, "depth_Å": 0.46, "nearest_atom": "O", "distance_Å": 1.58, "r²SCAN_force_eV_per_Å": 31.8, "the_projectile's_kinetic_energy_eV": 27.11, "potential_energy_eV": {"r²SCAN": 14.13, "r²SCAN+rVV10": 13.98, "PBEsol": 13.37, "RPBE": 14.62}, "the_methods'_spread": "1.25 eV, which is 2% of the impact's energy"}, "afterwards": {"about": "The slab was relaxed in r²SCAN to forces of 0.05 eV/Å, which can leave a few tenths of an eV of strain. The lasting energy is that of this slab, and of each atom or group that was taken out, relaxed and at rest, over the untouched slab's and the free projectile's. The other methods' are single points on r²SCAN's structures. Each atom's places are those of its periodic image that began nearest the first contact, which needn't be the one that was pushed.", "lasting_energy_eV (negative is downhill)": {"r²SCAN": 14.16, "r²SCAN+rVV10": 14.23, "PBEsol": 13.94, "RPBE": 12.75}, "methods_on_its_sign": "they agree", "starting_places_with_no_like_atom_within_1_Å": "5 Si, 6 O and 5 F", "the_furthest_moves_of_over_1_Å": ["O from 4.14 4.32 -1.27 to 4.07 8.82 -2.73", "F from 8.46 3.65 0.84 to 12.00 4.99 2.29", "Si from 5.11 5.51 -0.76 to 3.92 8.23 -1.20", "O from 8.84 5.58 -0.82 to 10.97 5.44 0.01", "O from 7.74 3.28 -1.64 to 5.65 3.48 -2.47", "F from 4.26 6.41 0.21 to 2.63 7.41 -0.83", "F from -0.46 -6.74 -0.51 to 1.02 -5.63 -1.40", "O from 4.29 8.56 -2.00 to 3.96 9.56 -0.30", "F from 4.60 10.32 -0.19 to 4.02 12.03 0.16"]}, "starting_structure": {"about": "36 atoms at and beneath the first contact, relaxed in r²SCAN. All places are in Cartesian Å, with x and y from the aim, and z from the host's top. The line of flight crosses x = y = 0 at z = 2.78.", "cell": [[11.864, 12.041, 0.0], [-12.232, 12.041, 0.0], [0.0, 0.0, 24.7]], "r²SCAN_gap_on_these_k-points_eV": 6.52, "atoms": ["F 4.26 6.41 0.21", "F 0.75 -0.30 0.00", "O 6.40 4.89 0.00", "F 4.78 -1.72 -0.19", "F -0.64 5.30 -0.51", "Si 5.11 5.51 -0.76", "O 2.37 -1.93 -1.17", "O 4.14 4.32 -1.27", "Si 0.98 -1.10 -1.33", "F 4.29 1.75 -1.39", "Si 3.96 -2.04 -1.49", "O -0.31 -2.05 -1.55", "O 7.74 3.28 -1.64", "O 4.48 -3.49 -2.00", "Si 4.22 3.05 -2.26", "O 1.02 -0.03 -2.56", "O 4.37 -1.00 -2.65", "O 2.85 2.94 -3.13", "Si 7.18 2.99 -3.13", "O 5.56 3.14 -3.16", "O 0.71 4.56 -3.39", "O 7.61 1.48 -3.55", "O 1.68 -2.10 -3.90", "Si -0.71 4.97 -4.04", "Si 1.45 -0.50 -4.05", "Si 2.08 4.00 -4.07", "Si 4.25 -0.62 -4.21", "O 3.20 5.13 -4.32", "O 2.86 0.19 -4.44", "O -1.59 3.70 -4.56", "O 5.50 0.32 -4.59", "O 4.24 -1.98 -5.13", "O 0.40 -0.30 -5.23", "O 1.55 3.39 -5.46", "Si 1.74 3.13 -7.03", "O 3.16 2.35 -7.22"]}, "notes_on_the_results": {"doubts": ["The total energy rose by up to 1.16 eV (2% of the impact's energy)."]}, "run_times": ["r²SCAN relaxation in VASP, 2 runs (190 atoms): 3,731 to 4,796 s each on 32 vCPUs (AMD EPYC, Intel Xeon).", "single points of a free atom or molecule in VASP, in several spin states (r²SCAN), 2 runs (1 atoms): 32 to 85 s each on 16 vCPUs (AMD EPYC).", "a leg of a r²SCAN trajectory in VASP, 12 runs (191 atoms): 2,868 to 16,615 s each on 32 vCPUs (AMD EPYC, Intel Xeon).", "single points in VASP (r²SCAN, r²SCAN+rVV10, PBEsol, RPBE), 3 runs (189 to 191 atoms): 688 to 1,447 s each on 32 vCPUs (AMD EPYC, Intel Xeon).", "single points of a free atom or molecule in VASP, in several spin states (r²SCAN, r²SCAN+rVV10, PBEsol, RPBE), 2 runs (1 atoms): 54 to 234 s each on 16 vCPUs (AMD EPYC).", "r²SCAN relaxation in VASP, after an impact, 2 runs (189 atoms): 4,969 to 6,670 s each on 32 vCPUs (Intel Xeon).", "r²SCAN single point in VASP, with Bader's charges by critic2 (190 atoms): 680 s on 32 vCPUs (AMD EPYC)."]}